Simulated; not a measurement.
{"formula": "Ag3VF8", "space_group": "C222", "property": "Bader charges", "method": {"name": "r²SCAN, with Bader's analysis of the density", "program": "our DFT code", "known_error": "In our tests on over 100 crystals, our DFT code's and VASP's mean charges of an element differed by 0.01 e in the median, and by about 0.3 e at most, in perchlorates, where our DFT code's match a calculation with all the electrons."}, "notes": ["Sites are numbered by element in the order of the structure's list, and are given only where an element's atoms differ by 0.05 e or more.", "A Bader charge is not an oxidation state: in a salt it's usually smaller, and in an alloy it also counts how the atoms share the space.", "Our own script averages the atoms' charges, and gives any maximum of the density on a bond between two like atoms of a non-metal or metalloid to those atoms.", "The remaining notes are on the crystal's structure and ground state.", "r²SCAN can choose the wrong magnetic order, or give one to a crystal that really has none."], "caution": "The crystal's structure or ground state is in some doubt; see the notes after the results.", "structure": {"cell": {"a": 5.492, "b": 10.96, "c": 7.077}, "sites": [["Ag", "2a", 0, 0, 0], ["Ag", "4k", 0.25, 0.25, 0.7611], ["V", "2d", 0, 0, 0.5], ["F", "4g", 0, 0.1918, 0], ["F", "4h", 0, 0.1671, 0.5], ["F", "8l", 0.2275, 0.012, 0.682]], "relaxed_in": "r²SCAN", "starting_structure": "a calculated one from the Alexandria database"}, "values": {"mean_charges_e": {"Ag": 0.88, "V": 2.52, "F": -0.65}, "charges_of_unlike_sites_e": {"F1": -0.7, "F2": -0.64, "F3": -0.62}, "mean_basin_volumes_Å3": {"Ag": 21.3, "V": 6.0, "F": 15.2}}, "ground_state": {"method": "r²SCAN", "program": "our DFT code", "energy_above_hull_meV_per_atom": 83, "magnetic_order": "ferrimagnetic", "kind_of_order_is_decided_in_this_method": false}, "notes_on_the_results": {"notes": ["The basins leave out 10% of the cell, where the density is under 0.001 electrons per bohr³.", "The remaining notes are on the crystal's structure and ground state.", "The magnetic order is undecided, since the lowest states are too close to rank with confidence.", "The gap depends on the order: in r²SCAN and on the same k-points, another state, with opposed spins and no net moment, has a gap that is 0.06 eV wider.", "In r²SCAN, a gap as narrow as this crystal's is often half the real one, or less."]}, "run_times": {"this_property": ["Our DFT code, r²SCAN single point with Bader charges (12 atoms, 240 k-points, spin-polarised): 41 s on 16 vCPUs (AMD EPYC)."]}}